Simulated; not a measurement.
{"formula": "RbNbO(AsO4)Cl", "space_group": "P4/nmm", "property": "Bader charges", "method": {"name": "r²SCAN, with Bader's analysis of the density", "program": "our DFT code", "known_error": "In our tests on over 100 crystals, our DFT code's and VASP's mean charges of an element differed by 0.01 e in the median, and by about 0.3 e at most, in perchlorates, where our DFT code's match a calculation with all the electrons."}, "notes": ["Sites are numbered by element in the order of the structure's list, and are given only where an element's atoms differ by 0.05 e or more.", "A Bader charge is not an oxidation state: in a salt it's usually smaller, and in an alloy it also counts how the atoms share the space.", "Our own script averages the atoms' charges, and gives any maximum of the density on a bond between two like atoms of a non-metal or metalloid to those atoms.", "The remaining notes are on the crystal's structure and ground state.", "In a wide-gap oxide of Ti, V, Nb, Ta, Mo or W, the gap in r²SCAN is typically 0 to 15% below the measured edge of absorption, by our tests."], "structure": {"origin_choice": 2, "cell": {"a": 6.685, "c": 7.773}, "sites": [["Rb", "2a", 0.75, 0.25, 0], ["Nb", "2c", 0.25, 0.25, 0.4003], ["As", "2b", 0.75, 0.25, 0.5], ["O", "2c", 0.25, 0.25, 0.6199], ["O", "8i", 0.25, 0.5523, 0.3658], ["Cl", "2c", 0.25, 0.25, 0.0556]], "relaxed_in": "r²SCAN", "starting_structure": "a calculated one from the Materials Project"}, "values": {"mean_charges_e": {"Rb": 0.9, "Nb": 2.82, "As": 2.89, "O": -1.17, "Cl": -0.78}, "charges_of_unlike_sites_e": {"O1": -0.91, "O2": -1.23}, "mean_basin_volumes_Å3": {"Rb": 28.9, "Nb": 9.7, "As": 7.6, "O": 17.2, "Cl": 35.2}}, "ground_state": {"method": "r²SCAN", "program": "our DFT code", "energy_above_hull_meV_per_atom": 10, "magnetic_order": "none"}, "notes_on_the_results": {"notes": ["The basins leave out 4% of the cell, where the density is under 0.001 electrons per bohr³."]}, "run_times": {"this_property": ["Our DFT code, r²SCAN single point with Bader charges (18 atoms, 108 k-points): 24 s on 4 vCPUs (AMD EPYC)."]}}